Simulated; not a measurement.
{"formula": "CeNdN2", "space_group": "R-3m", "property": "band gap", "method": {"name": "HSE06, without phonons or spin–orbit coupling", "program": "our DFT code", "known_error": "In our tests HSE06 left no gap in two magnets that are measured to have one of about 1 eV or more."}, "notes": ["The calculation keeps the crystal's symmetry, so it could miss a gap that needs orbitals or charges to order, or atoms to pair.", "The remaining notes are on the crystal's structure and ground state.", "Nd is calculated as trivalent, with its 4f electrons held in the core, so their moment and levels are left out. Its PAW file is pslibrary's, regenerated with an added f projector that was set by agreement with VASP.", "r²SCAN leaves the 4f electron of trivalent Ce at the Fermi level, which can make an insulator a metal. A partly filled 4f shell has several states in r²SCAN, and a calculation can end in one that is up to 0.1 eV per atom above the lowest.", "r²SCAN can give a metal moments that are too large, or that the real one lacks, and can choose the wrong order."], "caution": "The crystal's structure or ground state is in some doubt; see the notes after the results.", "values": {"band_gap_eV": 0.0, "sizes_of_the_largest_moments_within_atomic_spheres_μB": {"Ce": 0.81}}, "structure": {"cell": {"a": 3.609, "c": 17.702}, "sites": [["Ce", "3a", 0, 0, 0], ["Nd", "3b", 0, 0, 0.5], ["N", "6c", 0, 0, 0.2539]], "relaxed_in": "r²SCAN", "starting_structure": "a calculated one from the Materials Project"}, "ground_state": {"method": "r²SCAN", "program": "our DFT code", "energy_above_hull_meV_per_atom": 0, "band_gap_eV": 0.0, "magnetic_order_without_the_4f_moments_of_Nd": "antiferromagnetic", "kind_of_order_is_decided_in_this_method": false}, "notes_on_the_results": {"notes": ["The remaining notes are on the crystal's structure and ground state.", "The magnetic order is undecided, since the lowest states are too close to rank with confidence."]}, "run_times": {"this_property": ["Our DFT code, HSE06 single point with band energies, 2 runs (8 atoms, 128 k-points, bands at 3 k-points, spin-polarised): 8.2 to 16 min each on 16 vCPUs (Intel Xeon).", "Our DFT code, PBEsol+U single point, 2 runs (8 atoms, 16 k-points, spin-polarised): 7 to 49 s each on 4 vCPUs (Intel Xeon).", "Our DFT code, PBEsol+U search for the lowest filling of the orbitals (8 atoms, 16 k-points, spin-polarised, light settings): 32 s on 4 vCPUs (Intel Xeon).", "Together these used 6.5 vCPU-hours."]}}